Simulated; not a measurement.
{"formula": "K2Fe(SO4)2·2H2O", "space_group": "P-1", "property": "orbital make-up of the electronic states", "method": {"name": "r²SCAN+U (U = 2.5 eV on Fe), with Löwdin's projections of the states", "program": "our DFT code", "known_error": "In our tests on eleven compounds of Cr to Ni, VASP's U, which acts on other orbitals than our DFT code's, gave the d states 1 to 9 points more of the valence edge, in one made the lowest empty state another band's, and moved the d states' centre up by up to 0.4 eV and the anion's p down by up to 0.6 in the five where those were compared, while another choice of orbitals often changes a share by 10 to 60% of itself."}, "notes": ["Our DFT code projects the states on free atoms' orbitals, made orthogonal by Löwdin's method, and our own script averages over energy, so counts and shares are approximate.", "A shell's centre is the mean energy of the middle 80% of its filled states, over all its element's atoms, and its marks are the means around their 10% and 90% points. Its count includes its share of the bonds, so a formally empty shell has one too.", "What a shell has below the lowest energy that is counted, as in the 2s bands of N, O and F, is left out, so its count can be short.", "Energies are from the valence-band top, and states are counted down to −12 eV, or −17 for K 3p. A shell may have gaps between its marks, so its centre is a mean and needn't be a level. Weight in a distant band can pull a mark far out, and the centre too.", "The U lowers the filled states of the shell that it acts on and raises the empty ones, so these figures depend on its size.", "The shares of the highest filled and the lowest empty state are means over any states that are degenerate with them. Those within 0.3 eV can differ, since a flatter band nearby can outweigh that state.", "The rest of the states lies in shells that aren't named, such as most elements' outer s, or in no orbital, as between the atoms. Most metals' empty p shells aren't projected on, so their neighbours' counts and shares take in part of that weight.", "The remaining notes are on the crystal's structure and ground state.", "In our tests on oxides, the gap in r²SCAN with a U missed measured ones by 0.5 eV on average, and was about as often too wide as too narrow.", "r²SCAN+U can choose the wrong magnetic order, or give one to a crystal that really has none."], "caution": "The crystal's structure or ground state is in some doubt; see the notes after the results.", "values": {"filled_shells": {"K 3p": {"electrons_per_atom": 6.0, "centre_eV": -12.55, "lower_mark_eV": -12.6, "upper_mark_eV": -12.5}, "Fe 3d": {"electrons_per_atom": 6.2, "centre_eV": -3.09, "lower_mark_eV": -6.0, "upper_mark_eV": -0.2}, "H 1s": {"electrons_per_atom": 0.4, "centre_eV": -8.7, "lower_mark_eV": -9.6, "upper_mark_eV": -6.1}, "S 3p": {"electrons_per_atom": 1.2, "centre_eV": -7.54, "lower_mark_eV": -8.3, "upper_mark_eV": -5.1}, "O 2p": {"electrons_per_atom": 4.9, "centre_eV": -4.57, "lower_mark_eV": -8.5, "upper_mark_eV": -1.9}}, "shares_within_0.3_eV_of_the_valence_band_top_percent": {"Fe 3d": 94, "O 2p": 4, "the rest": 1}, "shares_within_0.3_eV_of_the_conduction_band_bottom_percent": {"Fe 3d": 94, "O 2p": 3, "S 3p": 1, "the rest": 2}, "shares_of_the_highest_filled_state_percent": {"Fe 3d": 94, "O 2p": 5, "the rest": 1}, "shares_of_the_lowest_empty_state_percent": {"Fe 3d": 91, "O 2p": 3, "the rest": 5}}, "structure": {"cell": {"a": 5.384, "b": 6.466, "c": 7.277, "alpha": 110.37, "beta": 95.7, "gamma": 105.89}, "sites": [["K", "2i", 0.2841, 0.6777, 0.2618], ["Fe", "1a", 0, 0, 0], ["H", "2i", 0.1334, 0.9649, 0.6725], ["H", "2i", 0.1646, 0.1611, 0.3969], ["S", "2i", 0.3618, 0.6923, 0.7772], ["O", "2i", 0.0355, 0.0152, 0.3011], ["O", "2i", 0.1576, 0.7265, 0.9011], ["O", "2i", 0.2696, 0.4487, 0.6324], ["O", "2i", 0.4015, 0.857, 0.6749], ["O", "2i", 0.3877, 0.261, 0.0847]], "relaxed_in": "r²SCAN+U (U = 2.5 eV on Fe)", "starting_structure": "a calculated one from the Materials Project"}, "ground_state": {"method": "r²SCAN+U", "program": "our DFT code", "energy_above_hull_meV_per_atom": 0, "magnetic_order": "antiferromagnetic"}, "notes_on_the_results": {"notes": ["The highest energy at which K 3p holds most of the states is −12.50 eV, and the next band begins 1.70 eV above that.", "The remaining notes are on the crystal's structure and ground state.", "The electrons with a U may settle in several states, and this is the lowest that a search found in this cell."]}, "run_times": {"this_property": ["Our DFT code, r²SCAN+U single point with density of states (38 atoms, 48 k-points, 448-point k-mesh for the density of states, spin-polarised): 4.0 min on 16 vCPUs (AMD EPYC)."]}}